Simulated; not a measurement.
{"formula": "Ba2CaGa2As4", "space_group": "C2/m", "property": "phonon spectrum", "method": {"name": "harmonic phonons by finite displacements in r²SCAN+rVV10", "program": "The DFT code for the forces and phonopy 4.13 for the interpolation, with our own scripts for the force constants and sums", "known_error": "In our tests of r²SCAN on insulators without moments, the highest optical frequency at Γ, without any longitudinal shift, was typically 1.3% from the measured one (91 crystals) and the entropy at 298 K 1.2% (62), with nine in ten within about 6 and 4%, but one soft polar mode was 30% too low."}, "notes": ["The force constants are from frozen waves at 6 distinct wavevectors, on a superlattice that is at least 8 Å across.", "The band gap in r²SCAN+rVV10 is too small for Born charges, so the LO–TO splitting is left out near Γ, and the top of each band of modes may be too low. So may the highest frequency, and any gap between the bands may be too wide or not be real.", "On a superlattice under 10 Å across the displacements may be off by 5% or more, since it has few of the long waves on which they rest.", "The sums over the modes are given whether or not the crystal survives to each temperature, and leave out anharmonicity and thermal expansion.", "An instability between the calculated wavevectors could be missed, as could a weak one to a uniform strain.", "The Debye temperature is that of a Debye spectrum with the same mean frequency, and can lie far from the usual one, which rests on the sound waves.", "The dispersion's lines are in the reciprocal axes of the conventional cell, and run from Γ up to the wave that doubles the primitive cell. A point with * is interpolated, which is least sure for the lowest branches, and can make a real mode imaginary. On a superlattice under 10 Å across, a low mode with * can be off by half or more, as one was in our test of HfVGe. Without the LO–TO splitting, its longitudinal modes may be too low at ζ = 0, and any interpolated point is less sure.", "Wavevectors q are in the reciprocal axes of the conventional cell."], "caution": "Some of these results are doubtful; see the notes after them.", "structure": {"cell": {"a": 15.885, "b": 4.15, "c": 7.72, "beta": 109.42}, "sites": [["Ba", "4i", 0.1259, 0, 0.5521], ["Ca", "2a", 0, 0, 0], ["Ga", "4i", 0.3338, 0, 0.023], ["As", "4i", 0.2106, 0, 0.1816], ["As", "4i", 0.4784, 0, 0.255]], "relaxed_in": "r²SCAN+rVV10", "starting_structure": "a calculated one from the Alexandria database"}, "values": {"has_imaginary_modes": false, "highest_frequency_cm-1": 274, "optical_frequencies_at_gamma_cm-1": [58, 67, 69, 73, 84, 86, 89, 100, 105, 107, 117, 133, 138, 148, 159, 164, 171, 174, 182, 201, 201, 214, 258, 259], "frequencies_at_zone_boundary_cm-1": {"q = (0, 0, 1/2)": [33, 41, 54, 54, 58, 69, 71, 83, 86, 87, 100, 100, 113, 121, 135, 140, 140, 159, 169, 172, 173, 184, 201, 203, 217, 256, 274], "q = (1, 0, 0)": [42, 45, 46, 54, 69, 73, 74, 79, 83, 87, 97, 108, 109, 117, 131, 136, 148, 168, 172, 173, 179, 182, 197, 201, 221, 257, 271], "q = (1, 0, 1/2)": [42, 44, 54, 57, 63, 69, 71, 73, 79, 92, 100, 106, 110, 122, 134, 137, 145, 169, 172, 172, 173, 180, 201, 203, 224, 246, 273], "q = (1/2, 1/2, 1/2)": [58, 61, 66, 76, 82, 83, 92, 94, 98, 100, 112, 122, 124, 129, 134, 144, 146, 153, 168, 177, 178, 193, 202, 210, 212, 244, 246], "q = (1/2, 1/2, 0)": [60, 68, 68, 76, 81, 86, 86, 94, 97, 101, 107, 120, 123, 125, 139, 143, 148, 154, 171, 177, 178, 194, 203, 210, 212, 237, 255]}, "dispersion_cm-1": {"(ζ, 0, 0)": {"ζ = 0": [0, 0, 0, 58, 67, 69, 73, 84, 86, 89, 100, 105, 107, 117, 133, 138, 148, 159, 164, 171, 174, 182, 201, 201, 214, 258, 259], "ζ = 1/2*": [24, 26, 42, 56, 64, 73, 73, 81, 86, 86, 100, 107, 108, 117, 132, 140, 148, 160, 172, 174, 174, 180, 200, 201, 217, 256, 266], "ζ = 1": [42, 45, 46, 54, 69, 73, 74, 79, 83, 87, 97, 108, 109, 117, 131, 136, 148, 168, 172, 173, 179, 182, 197, 201, 221, 257, 271]}, "(0, ζ, 0)": {"ζ = 0": [0, 0, 0, 58, 67, 69, 73, 84, 86, 89, 100, 105, 107, 117, 133, 138, 148, 159, 164, 171, 174, 182, 201, 201, 214, 258, 259], "ζ = 1/2*": [59, 68, 68, 76, 82, 86, 87, 90, 99, 100, 108, 120, 122, 126, 139, 143, 147, 155, 170, 176, 178, 194, 204, 209, 212, 237, 255], "ζ = 1": [42, 45, 46, 54, 69, 73, 74, 79, 83, 87, 97, 108, 109, 117, 131, 136, 148, 168, 172, 173, 179, 182, 197, 201, 221, 257, 271]}, "(0, 0, ζ)": {"ζ = 0": [0, 0, 0, 58, 67, 69, 73, 84, 86, 89, 100, 105, 107, 117, 133, 138, 148, 159, 164, 171, 174, 182, 201, 201, 214, 258, 259], "ζ = 1/4*": [21, 21, 48, 57, 62, 69, 72, 77, 85, 92, 100, 102, 109, 121, 134, 139, 144, 159, 167, 172, 174, 182, 201, 202, 215, 256, 268], "ζ = 1/2": [33, 41, 54, 54, 58, 69, 71, 83, 86, 87, 100, 100, 113, 121, 135, 140, 140, 159, 169, 172, 173, 184, 201, 203, 217, 256, 274]}}, "density_of_states": {"bin_width_cm-1": 20, "percent_of_modes": [0, 1, 7, 14, 14, 10, 10, 9, 12, 4, 10, 1, 5, 2]}, "mean_frequency_cm-1": 134, "mean_frequency_by_element_cm-1": {"Ba": 79, "Ca": 176, "Ga": 151, "As": 142}, "debye_temperature_of_the_mean_frequency_K": 256, "widest_gap_cm-1": 12, "branch_groups": [{"branches": 25, "range_cm-1": [0, 224], "kinetic_energy_percent": {"As": 45, "Ba": 24, "Ga": 20, "Ca": 11}}, {"branches": 2, "range_cm-1": [236, 274], "kinetic_energy_percent": {"Ga": 52, "As": 40}}], "zero_point_energy_meV_per_atom": 24.8, "vibrational_free_energy_meV_per_atom": {"50 K": 24, "100 K": 19, "200 K": -5, "298 K": -41, "600 K": -193, "1000 K": -454}, "vibrational_entropy_J_per_K_mol_atoms": {"50 K": 5.4, "100 K": 15.3, "200 K": 29.8, "298 K": 39.1, "600 K": 56.2, "1000 K": 68.9}, "isochoric_heat_capacity_J_per_K_mol_atoms": {"50 K": 10.0, "100 K": 18.2, "200 K": 22.8, "298 K": 24.0, "600 K": 24.7, "1000 K": 24.9}, "isochoric_specific_heat_at_298_K_J_per_g_K": 0.286, "mean_on_site_force_constant_N_per_m": {"Ba": 57, "Ca": 79, "Ga": 111, "As": 100}, "rms_displacement_along_one_axis_at_298_K_Å": {"Ba": 0.11, "Ca": 0.103, "Ga": 0.101, "As": 0.098}, "rms_displacement_along_one_axis_at_0_K_Å": {"Ba": 0.042, "Ca": 0.052, "Ga": 0.045, "As": 0.044}, "rms_displacement_by_axis_at_298_K_Å": {"Ba": {"a": 0.108, "b": 0.107, "c": 0.113}, "Ca": {"a": 0.109, "b": 0.096, "c": 0.099}, "Ga": {"a": 0.101, "b": 0.097, "c": 0.109}, "As": {"a": 0.101, "b": 0.096, "c": 0.101}}}, "ground_state": {"method": "r²SCAN+rVV10", "program": "dft", "energy_above_hull_meV_per_atom": 6, "magnetic_order": "none"}, "notes_on_the_results": {"notes": ["With so small a gap the electrons are smeared by 0.15 eV, as a metal's are, which can put some of them across it.", "The zone's boundary is listed only where a wave doubles the cell. The softest mode there has 39% of its kinetic energy on As, 32% on Ba and 23% on Ga, and moves the atoms mostly along b.", "The remaining notes are on the crystal's structure and ground state.", "In r²SCAN+rVV10, a gap as narrow as this crystal's is often half the real one, or less."]}, "run_times": {"this_property": ["r²SCAN+rVV10 single point, 81 runs: from 12 s (9 atoms, 288 k-points) to 61 s (18 atoms, 144 k-points) on 16 vCPUs (AMD EPYC), summing to 49 min.", "phonopy, phonon spectrum and thermal properties from given force constants (9 atoms): 2 s on 4 vCPUs (AMD EPYC).", "phonopy, phonon density of states from given force constants (9 atoms): 2 s on 4 vCPUs (AMD EPYC).", "phonopy, phonon dispersion from given force constants (9 atoms): 1 s on 4 vCPUs (AMD EPYC).", "Together these used 13 vCPU-hours."]}}